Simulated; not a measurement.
{"material": "Re(0001) on Sr-ended SrHfO₃(010) (orthorhombic perovskite structure)", "family": "metal films on oxides and halides", "design": {"metal": "Re(0001)", "substrate": "SrHfO3(010):Sr"}, "interface": "Re(0001) on Sr-ended SrHfO₃(010) (orthorhombic perovskite structure)", "metal_structure": "hcp", "model": "A clean film on a clean face, at 0 K. It is strained to a common cell with at least six of its atoms to a layer, and never to a smaller one or a multiple of that, even where the two lattices match, so it usually meets the face at many different sites. The work of adhesion is the work to part them, or twice the metal's surface energy if that is less. The contact angle follows from it by the Young–Dupré equation.", "method": "r²SCAN+rVV10 with PAW at 450 eV, in the DFT code. The learned potential PET-MAD searched for the face's reconstruction and the film's placing, and DFT relaxed the lowest that it found, with the ceramic's lower half held and the film's outer layers rigid. There is no dipole correction. Each material's crystal and surface energy, and an insulator's band edges, were calculated once beforehand, and aren't among this design's timed runs.", "check_against_measurements": {"summary": "The work of adhesion was compared with published wetting, mostly read at second hand (Harding 1970, Ogino 1973, Li 1992, Gladkikh 2015, and others). Nearly all is of liquid drops, whose works were divided by 0.78, the median ratio of the liquids' measured tensions to the calculated surface energies. On 46 pairs, changes were 0.73 J/m² off, against 0.84 for predicting none, but changes of substrate alone were no better than predicting none, and Fe, Co and Ni on silica came out about 1 J/m² too low. So the least change is supported only for a change of metal. A single contact angle, fitted to all pairs, does better, at 0.60. Pairs that reacted in the laboratory were left out, though some are allowed here, such as Ti on MgO. The angle was not scored, and the height and the barrier are unchecked. Three pairs that were found later, on Y₂O₃ and BaTiO₃, were missed by 0.4 to 0.6 J/m², and leave those figures nearly as they are. Only 16 of the listed crystals were compared, so the rest are unchecked, as are films of Sb, Bi and compounds.", "properties": {"work of adhesion": {"bar": "missed, with an error in a change of 0.73 J/m² where at most 0.45 was allowed, and 73% of signs right where 80% were needed", "least_change_taken_as_resolved": "0.8 J/m²"}}, "failed": {"a work of adhesion's change between two substrates": "an error in a change of 0.68 J/m², against a bar of 0.45 and 0.60 for predicting no change"}}, "warnings": ["This face's ending names its highest atoms, or an ionic crystal's highest cation, which needn't make up its whole outer plane."], "work_of_adhesion_J_per_m2": 0.99, "work_to_part_J_per_m2": 0.99, "work_to_part_before_sides_relax_J_per_m2": 1.89, "work_to_part_by_PET_MAD_J_per_m2": 0.78, "given_back_as_sides_relax_J_per_m2": {"film": 0.6, "ceramic": 0.3}, "contact_angle_degrees": 134, "metal_surface_energy_J_per_m2": 3.21, "ceramic_surface_energy_mean_of_both_faces_J_per_m2": 1.52, "first_layer_above_highest_ceramic_atom_angstrom": 2.52, "first_layer_to_nearest_ceramic_atom": {"Re–Sr": {"least_angstrom": 3.03, "mean_angstrom": 3.34, "film_atoms": 15, "film_atoms_near_the_least": 9, "near_means_within_angstrom": 0.35}, "Re–O": {"least_angstrom": 1.95, "mean_angstrom": 3.15, "film_atoms": 15, "film_atoms_near_the_least": 2, "near_means_within_angstrom": 0.35}, "Re–Hf": {"least_angstrom": 4.15, "mean_angstrom": 5.01, "film_atoms": 15, "film_atoms_near_the_least": 2, "near_means_within_angstrom": 0.35}}, "in_the_top_angstrom_of_a_cell_of_the_bare_face": "2 O and 2 Sr", "area_angstrom2": 99.8, "film_principal_strains": [0.0267, -0.0124], "angle_as_laid_between_film_shortest_in_plane_bond_and_face_shortest_repeat_degrees": 15.9, "k_mesh": [3, 2, 1], "electron_barrier_with_HSE06_edges_eV": 2.32, "ceramic_HSE06_gap_on_its_mesh_eV": 5.88, "barrier_range_over_the_middle_atoms_eV": 1.09, "barrier_definition": "The bulk's HSE06 conduction edge, lined up on the electrostatic potential at the slab's middle atoms, less the slab's r²SCAN+rVV10 Fermi level. The range is the span of those atoms' line-ups. That span is between single sites of a thin, relaxed slab, and isn't the mean's error. In 173 test designs the innermost atoms alone moved the mean by at most about 0.25 eV.", "bulk_HSE06_and_r2SCAN_edges_seconds_on_16_CPUs": 79, "crystals": ["SrHfO₃ is indexed in Pnma, with a = 5.781 Å, b = 8.139 Å, c = 5.754 Å, as DFT relaxed it. It started from the Materials Project's entry mp-3378, which PET-MAD relaxed first."], "structure_relaxed_by_PET_MAD": {"cell_angstrom": [[5.754, 5.781, 0.0], [-11.507, 5.781, 0.0], [0.0, 0.0, 26.691]], "elements": ["Sr", "Sr", "Sr", "Sr", "Sr", "Sr", "O", "O", "O", "O", "O", "O", "O", "O", "O", "O", "O", "O", "Hf", "Hf", "Hf", "Hf", "Hf", "Hf", "O", "O", "O", "O", "O", "O", "Sr", "Sr", "Sr", "Sr", "Sr", "Sr", "O", "O", "O", "O", "O", "O", "O", "O", "O", "O", "O", "O", "Hf", "Hf", "Hf", "Hf", "Hf", "Hf", "O", "O", "O", "O", "O", "O", "Re", "Re", "Re", "Re", "Re", "Re", "Re", "Re", "Re", "Re", "Re", "Re", "Re", "Re", "Re", "Re", "Re", "Re", "Re", "Re", "Re", "Re", "Re", "Re", "Re", "Re", "Re", "Re", "Re", "Re", "Re", "Re", "Re", "Re", "Re", "Re", "Re", "Re", "Re", "Re", "Re", "Re", "Re", "Re", "Re", "Re", "Re", "Re", "Re", "Re", "Re", "Re", "Re", "Re", "Re", "Re", "Re", "Re", "Re", "Re"], "positions_angstrom": [[-0.07, 5.961, 11.672], [-5.892, 5.768, 11.666], [0.106, -0.086, 11.69], [-3.03, 3.146, 11.677], [-2.836, 8.719, 11.697], [3.016, 2.922, 11.664], [-0.492, 2.628, 11.989], [-0.277, 8.855, 11.783], [-5.796, 8.721, 11.833], [-2.525, 5.67, 11.78], [-8.493, 5.457, 11.8], [3.175, 5.968, 11.992], [1.589, 7.381, 10.032], [-4.103, 7.411, 9.961], [1.587, 1.612, 10.099], [-4.486, 4.528, 9.953], [-4.56, 10.333, 9.827], [1.284, 4.461, 10.182], [-2.88, 5.788, 9.798], [-8.664, 5.733, 9.802], [2.854, 5.798, 9.802], [-5.773, 2.913, 9.786], [-5.713, 8.648, 9.82], [-0.006, 2.851, 9.808], [-1.268, 1.245, 9.524], [-1.241, 7.048, 9.533], [-7.058, 7.068, 9.649], [-1.579, 4.134, 9.541], [-7.366, 4.176, 9.438], [4.096, 4.162, 9.662], [-2.844, 2.738, 7.725], [-2.844, 8.519, 7.725], [-8.598, 8.519, 7.725], [-0.032, 5.629, 7.725], [-5.786, 5.629, 7.725], [-5.786, 11.41, 7.725], [2.471, 5.868, 7.725], [-3.282, 5.868, 7.725], [-9.036, 5.868, 7.725], [-5.348, 2.977, 7.725], [-5.348, 8.758, 7.725], [0.405, 2.977, 7.725], [-1.515, 4.258, 6.043], [-7.269, 4.258, 6.043], [-7.269, 10.039, 6.043], [-1.362, 1.368, 6.042], [-1.362, 7.149, 6.042], [-7.115, 7.149, 6.042], [-5.697, 2.867, 5.801], [-5.697, 8.648, 5.801], [0.056, 2.867, 5.801], [-2.933, 5.758, 5.801], [-8.687, 5.758, 5.801], [2.821, 5.758, 5.801], [-4.426, 4.439, 5.5], [-4.426, 10.22, 5.5], [1.328, 4.439, 5.5], [1.549, 7.33, 5.503], [-4.205, 7.33, 5.503], [-9.958, 7.33, 5.503], [-4.977, 8.668, 14.488], [-3.006, 10.632, 14.501], [-5.784, 11.451, 14.684], [-8.416, 11.899, 13.922], [-11.009, 12.87, 14.647], [-13.738, 13.625, 14.69], [-1.079, 12.493, 14.64], [-3.773, 13.266, 14.653], [-6.257, 14.13, 13.927], [-8.933, 14.582, 14.687], [-11.738, 15.464, 14.523], [-7.599, 9.419, 14.69], [-4.539, 15.957, 14.621], [-7.262, 16.739, 14.6], [-9.854, 17.424, 14.586], [-3.371, 9.019, 16.682], [-1.422, 10.893, 16.654], [-4.087, 11.665, 16.726], [-6.844, 12.512, 16.702], [-9.467, 13.185, 16.757], [-12.169, 14.008, 16.748], [0.508, 12.854, 16.671], [-2.179, 13.597, 16.773], [-4.901, 14.385, 16.745], [-7.513, 15.149, 16.73], [-10.251, 15.918, 16.688], [-6.0, 9.74, 16.734], [-8.717, 10.561, 16.753], [-11.412, 11.304, 16.726], [-8.33, 17.848, 16.764], [-4.883, 8.607, 18.966], [-2.965, 10.534, 18.966], [-5.65, 11.305, 18.966], [-8.335, 12.076, 18.966], [-11.02, 12.847, 18.966], [-13.705, 13.618, 18.966], [-1.047, 12.461, 18.966], [-3.732, 13.232, 18.966], [-6.417, 14.003, 18.966], [-9.102, 14.774, 18.966], [-11.788, 15.544, 18.966], [-7.568, 9.378, 18.966], [-4.499, 15.93, 18.966], [-7.184, 16.701, 18.966], [-9.87, 17.472, 18.966], [-3.349, 8.993, 21.191], [-1.431, 10.92, 21.191], [-4.116, 11.69, 21.191], [-6.801, 12.461, 21.191], [-9.486, 13.232, 21.191], [-12.171, 14.003, 21.191], [0.487, 12.847, 21.191], [-2.198, 13.618, 21.191], [-4.883, 14.388, 21.191], [-7.568, 15.159, 21.191], [-10.253, 15.93, 21.191], [-6.034, 9.764, 21.191], [-8.719, 10.534, 21.191], [-11.404, 11.305, 21.191], [-8.335, 17.857, 21.191]]}, "structure_relaxed_by_DFT": {"cell_angstrom": [[5.754, 5.781, 0.0], [-11.507, 5.781, 0.0], [0.0, 0.0, 26.691]], "elements": ["Sr", "Sr", "Sr", "Sr", "Sr", "Sr", "O", "O", "O", "O", "O", "O", "O", "O", "O", "O", "O", "O", "Hf", "Hf", "Hf", "Hf", "Hf", "Hf", "O", "O", "O", "O", "O", "O", "Sr", "Sr", "Sr", "Sr", "Sr", "Sr", "O", "O", "O", "O", "O", "O", "O", "O", "O", "O", "O", "O", "Hf", "Hf", "Hf", "Hf", "Hf", "Hf", "O", "O", "O", "O", "O", "O", "Re", "Re", "Re", "Re", "Re", "Re", "Re", "Re", "Re", "Re", "Re", "Re", "Re", "Re", "Re", "Re", "Re", "Re", "Re", "Re", "Re", "Re", "Re", "Re", "Re", "Re", "Re", "Re", "Re", "Re", "Re", "Re", "Re", "Re", "Re", "Re", "Re", "Re", "Re", "Re", "Re", "Re", "Re", "Re", "Re", "Re", "Re", "Re", "Re", "Re", "Re", "Re", "Re", "Re", "Re", "Re", "Re", "Re", "Re", "Re"], "positions_angstrom": [[-0.086, 6.0, 11.646], [-5.848, 5.806, 11.648], [0.046, -0.091, 11.63], [-3.021, 3.147, 11.64], [-2.817, 8.788, 11.664], [3.001, 2.897, 11.644], [-0.491, 2.641, 11.982], [-0.279, 8.823, 11.774], [-5.966, 8.692, 11.799], [-2.529, 5.66, 11.774], [-8.394, 5.55, 11.78], [3.182, 5.973, 11.98], [1.583, 7.383, 10.012], [-4.124, 7.404, 10.0], [1.573, 1.602, 10.078], [-4.488, 4.531, 9.942], [-4.508, 10.289, 9.881], [1.284, 4.464, 10.192], [-2.881, 5.8, 9.796], [-8.647, 5.751, 9.788], [2.847, 5.798, 9.8], [-5.771, 2.925, 9.774], [-5.725, 8.645, 9.804], [-0.008, 2.862, 9.805], [-1.275, 1.257, 9.539], [-1.256, 7.063, 9.526], [-7.061, 7.076, 9.565], [-1.576, 4.147, 9.534], [-7.365, 4.176, 9.44], [4.115, 4.188, 9.628], [-2.844, 2.738, 7.725], [-2.844, 8.519, 7.725], [-8.598, 8.519, 7.725], [-0.032, 5.629, 7.725], [-5.786, 5.629, 7.725], [-5.786, 11.41, 7.725], [2.471, 5.868, 7.725], [-3.282, 5.868, 7.725], [-9.036, 5.868, 7.725], [-5.348, 2.977, 7.725], [-5.348, 8.758, 7.725], [0.405, 2.977, 7.725], [-1.515, 4.258, 6.043], [-7.269, 4.258, 6.043], [-7.269, 10.039, 6.043], [-1.362, 1.368, 6.042], [-1.362, 7.149, 6.042], [-7.115, 7.149, 6.042], [-5.697, 2.867, 5.801], [-5.697, 8.648, 5.801], [0.056, 2.867, 5.801], [-2.933, 5.758, 5.801], [-8.687, 5.758, 5.801], [2.821, 5.758, 5.801], [-4.426, 4.439, 5.5], [-4.426, 10.22, 5.5], [1.328, 4.439, 5.5], [1.549, 7.33, 5.503], [-4.205, 7.33, 5.503], [-9.958, 7.33, 5.503], [-4.925, 8.638, 14.516], [-2.972, 10.595, 14.516], [-5.77, 11.454, 14.66], [-8.369, 11.946, 13.928], [-11.014, 12.825, 14.626], [-13.702, 13.607, 14.645], [-1.026, 12.444, 14.616], [-3.724, 13.221, 14.628], [-6.293, 14.07, 13.926], [-8.91, 14.555, 14.665], [-11.701, 15.434, 14.49], [-7.532, 9.372, 14.644], [-4.478, 15.904, 14.586], [-7.219, 16.731, 14.584], [-9.808, 17.391, 14.56], [-3.336, 8.986, 16.638], [-1.387, 10.871, 16.612], [-4.069, 11.642, 16.688], [-6.825, 12.497, 16.642], [-9.442, 13.162, 16.691], [-12.136, 13.984, 16.676], [0.536, 12.812, 16.628], [-2.156, 13.581, 16.706], [-4.869, 14.353, 16.656], [-7.489, 15.13, 16.664], [-10.22, 15.89, 16.644], [-5.978, 9.727, 16.692], [-8.676, 10.528, 16.65], [-11.379, 11.278, 16.682], [-8.301, 17.824, 16.69], [-4.863, 8.595, 18.933], [-2.945, 10.522, 18.933], [-5.63, 11.293, 18.933], [-8.315, 12.064, 18.933], [-11.0, 12.834, 18.933], [-13.685, 13.605, 18.933], [-1.027, 12.449, 18.933], [-3.712, 13.22, 18.933], [-6.397, 13.991, 18.933], [-9.082, 14.762, 18.933], [-11.767, 15.532, 18.933], [-7.548, 9.366, 18.933], [-4.479, 15.918, 18.933], [-7.164, 16.688, 18.933], [-9.849, 17.459, 18.933], [-3.328, 8.98, 21.158], [-1.41, 10.908, 21.158], [-4.096, 11.678, 21.158], [-6.781, 12.449, 21.158], [-9.466, 13.22, 21.158], [-12.151, 13.991, 21.158], [0.507, 12.834, 21.158], [-2.178, 13.605, 21.158], [-4.863, 14.376, 21.158], [-7.548, 15.147, 21.158], [-10.233, 15.918, 21.158], [-6.013, 9.751, 21.158], [-8.698, 10.522, 21.158], [-11.384, 11.293, 21.158], [-8.315, 17.845, 21.158]]}, "run_times": ["search of a film's placings with PET-MAD (120 atoms): 103 s on 16 vCPUs (Intel Xeon).", "r²SCAN+rVV10 relaxation of a slab, 5 runs (60 to 120 atoms): 42 to 478 s each on 16 vCPUs (AMD EPYC, Intel Xeon).", "r²SCAN+rVV10 levels of a slab (120 atoms): 89 s on 16 vCPUs (Intel Xeon)."]}